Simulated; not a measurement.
{"formula": "CsKPbBr4", "space_group": "I4mm", "property": "relaxed structure and formation energy", "method": {"name": "r²SCAN+rVV10", "program": "dft"}, "notes": ["A learned potential took the relaxation's first steps, and DFT finished it. No distortion of lower symmetry was looked for, except any that an order of spins or orbitals brings, so the crystal may be unstable against one.", "The values with spin–orbit coupling rest on a further run, with no atom moved. All the others leave it out. In our tests on four compounds of Pb, formation energies lay 0.12 eV per atom below measured enthalpies on average without the coupling, and 0.03 below with it.", "The hull is built from a list of measured and predicted phases of these elements, in the same method. Most of those were relaxed by a learned potential and then loosely by DFT, which in a few left the potential's cell as it was.", "Without spin–orbit coupling, which lowers free atoms of Tl, Pb, Bi and Po, the cohesive energy is too high.", "A label such as Br1 counts that element's sites, in the structure's order.", "The formation energy is relative to bcc Cs, bcc K, fcc Pb and solid Br₂.", "Our list of phases has no other structure of this formula, so none was compared.", "Without spin–orbit coupling, the gap in r²SCAN+rVV10 of a halide of Tl or Pb is typically about 10% too narrow.", "With spin–orbit coupling a gap in r²SCAN+rVV10 is usually too narrow, so it needn't be nearer the real one than the gap without."], "values": {"formation_energy_eV_per_atom": -1.545, "energy_above_hull_meV_per_atom": 86, "cohesive_energy_eV_per_atom": 3.08, "band_gap_eV": 2.56, "gap_is_direct": true, "least_direct_gap_eV": 2.56, "density_g_per_cm3": 3.95, "volume_Å3_per_atom": 41.96, "magnetic_order": "none", "formation_energy_with_spin_orbit_eV_per_atom": -1.506, "band_gap_with_spin_orbit_eV": 1.69, "least_direct_gap_with_spin_orbit_eV": 1.69, "dimensions_of_bonding": 3, "is_polar": true, "nearest_neighbours_Å": {"Pb–Br": 2.92, "K–Br": 3.22, "Cs–Br": 3.42}, "neighbours": {"Cs": "9 Br (1 at 3.42, 4 at 3.86 and 4 at 4.18 Å)", "K": "5 Br (1 at 3.22 and 4 at 3.65 Å) [4 more Br at 4.15 Å]", "Pb": "6 Br (5 at 2.92 and 1 at 3.04 Å) [PbBr₆ octahedron, angles 86 to 94°]", "Br1": "1 Pb at 3.04 Å, 1 K at 3.22 Å and 4 Cs at 4.18 Å", "Br2": "1 Pb at 2.92 Å and 1 Cs at 3.42 Å", "Br3": "2 Pb at 2.92 Å (172° apart), 2 K at 3.65 Å and 2 Cs at 3.86 Å"}, "lowest_mixture_of_other_formulas": [{"formula": "CsPbBr3", "space_group": "Pnma", "share_of_atoms": 0.714, "formation_energy_eV_per_atom": -1.491, "structure_is_from": "the Materials Project"}, {"formula": "KBr", "space_group": "Fm-3m", "share_of_atoms": 0.286, "formation_energy_eV_per_atom": -1.979, "structure_is_from": "the Materials Project"}], "energy_above_that_mixture_meV_per_atom": 86}, "structure": {"cell": {"a": 5.82, "c": 17.342}, "sites": [["Cs", "2a", 0, 0, 0], ["K", "2a", 0, 0, 0.2733], ["Pb", "2a", 0, 0, 0.6347], ["Br", "2a", 0, 0, 0.4593], ["Br", "2a", 0, 0, 0.803], ["Br", "4b", 0, 0.5, 0.1462]], "relaxed_in": "r²SCAN+rVV10", "before_relaxation": {"source": "a calculated one from the Alexandria database", "space_group": "I4mm", "cell": {"a": 5.946, "c": 17.649}, "sites": [["Cs", "2a", 0, 0, 0], ["K", "2a", 0, 0, 0.2777], ["Pb", "2a", 0, 0, 0.6375], ["Br", "2a", 0, 0, 0.4626], ["Br", "2a", 0, 0, 0.8043], ["Br", "4b", 0, 0.5, 0.147]]}}, "notes_on_the_results": {"notes": ["Through its 6 Br, Pb shares corners with 4 Pb (Pb–Br–Pb 172°). That count leaves out Cs and K.", "No moments survive from a start with parallel spins.", "The band gap is direct, at the zone-boundary point k = (0.5, 0.5, 0). Here k is in the reciprocal axes of the conventional cell."], "on_the_method": {"known_error": "On compounds with a large volume per atom in our tests, it missed measured formation enthalpies by 0.06 eV per atom and volumes by 1.7% on average. Its competing phases and elements may have used any of our builds. Put on one zero, their energies agreed within 0.13 meV per atom in nine of ten, but about one magnetic run in fifty ended in another state."}}, "run_times": {"relaxation_and_ground_state": ["The learned potential PET-MAD, first guess at the structure, which DFT may not use (7 atoms): 12 s on 4 vCPUs (AMD EPYC).", "r²SCAN+rVV10 single point, 2 runs (7 atoms, 32 k-points): 13 s and 20 s (spin-polarised) on 4 vCPUs (Intel Xeon).", "r²SCAN+rVV10 relaxation (7 atoms, 32 k-points, 8 steps): 35 s on 4 vCPUs (Intel Xeon).", "r²SCAN+rVV10 relaxation (7 atoms, 147 k-points, 6 steps): 12 s on 16 vCPUs (Intel Xeon).", "r²SCAN+rVV10 single point with band energies, 2 runs (7 atoms, 32 k-points): 14 s (bands at 14 k-points) and 20 s (bands at 41 k-points) on 4 vCPUs (Intel Xeon).", "r²SCAN+rVV10+SOC single point with band energies, 2 runs (7 atoms, 32 k-points): 9 s (bands at 7 k-points) and 30 s (with a search for the band edges over many further k-points) on 16 vCPUs (Intel Xeon).", "Together these used 21 vCPU-minutes."]}}